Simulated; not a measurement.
{"material": "amorphous Ta₅₉Y₃₅Ti₆ oxide", "nominal_atomic_percent": {"O": 67.95, "Ta": 18.91, "Ti": 1.92, "Y": 11.22}, "how_its_cells_were_made": "The learned potential PET-MAD-S 1.6 cooled 6 melts of about 100 atoms (starting temperature 3900 to 4500 K) at 87 to 99 K/ps, with its pressure corrected to DFT's, to 45% of their starting temperature, and then to 300 K in a few ps. VASP, in r²SCAN+rVV10 without spin, then relaxed each glass's atoms and volume at 0 K. Springs kept the hot anions from pairing. So fast a quench leaves more disorder than a real glass has, and the composition may really crystallise or unmix.", "cell": "Number 4 of 6. One cell's values scatter about the glass's.", "atoms_in_the_cell": {"O": 67, "Ta": 18, "Ti": 2, "Y": 12}, "structure": {"method": "A learned potential's quench, last relaxed in r²SCAN+rVV10 by our DFT code.", "cubic_cell_side_angstrom": 10.963, "positions_angstrom": {"O": [[4.48, 5.95, 2.01], [6.04, 2.16, 9.56], [7.35, 3.99, 6.5], [0.25, 1.94, 7.33], [9.81, 8.48, 0.28], [0.68, 4.32, 6.57], [9.38, 7.98, 8.48], [3.64, 4.37, 9.97], [10.11, 10.74, 2.28], [6.74, 5.32, 3.2], [9.85, 5.85, 10.55], [2.21, 5.73, 4.75], [8.52, 1.61, 0.09], [7.47, 4.35, 10.07], [3.25, 1.31, 6.37], [6.29, 8.35, 8.78], [8.63, 2.69, 8.37], [9.6, 8.97, 5.87], [2.72, 2.05, 8.75], [5.79, 5.18, 8.36], [3.71, 1.68, 0.36], [6.4, 9.26, 4.03], [1.56, 6.07, 8.71], [9.35, 5.53, 7.7], [8.47, 1.6, 5.75], [6.85, 7.36, 0.15], [10.36, 10.86, 10.84], [8.55, 6.72, 2.3], [5.88, 2.14, 7.06], [5.89, 3.22, 1.47], [10.17, 3.73, 4.22], [3.06, 4.27, 7.32], [4.58, 10.19, 9.89], [7.6, 9.4, 1.86], [10.6, 5.38, 2.4], [8.58, 3.84, 1.59], [0.99, 9.16, 9.1], [3.43, 6.76, 6.96], [3.39, 3.35, 2.73], [1.81, 2.72, 4.92], [1.63, 4.3, 0.65], [7.82, 3.25, 3.95], [8.0, 9.94, 10.19], [9.09, 5.97, 4.92], [3.79, 7.17, 9.61], [4.39, 0.05, 2.64], [4.39, 9.8, 7.25], [9.77, 10.8, 8.25], [1.74, 0.06, 3.24], [5.94, 0.98, 4.42], [10.9, 8.16, 2.9], [2.38, 8.8, 5.61], [0.67, 3.59, 9.47], [1.14, 1.55, 0.01], [7.86, 0.89, 2.53], [5.02, 7.28, 4.65], [0.43, 2.12, 2.35], [0.4, 7.11, 6.43], [10.44, 0.24, 5.07], [7.35, 10.35, 6.64], [2.31, 10.19, 0.79], [2.71, 7.97, 2.97], [1.1, 6.84, 0.55], [6.16, 0.05, 0.82], [5.13, 3.52, 4.57], [4.88, 8.8, 1.07], [7.49, 7.19, 6.81]], "Ta": [[2.45, 2.87, 10.48], [1.93, 2.67, 6.85], [6.65, 2.61, 5.31], [8.78, 4.91, 3.25], [0.63, 5.38, 10.23], [6.31, 10.74, 2.92], [8.59, 10.78, 0.93], [9.11, 10.78, 6.46], [9.32, 7.01, 6.49], [0.83, 0.43, 1.6], [10.19, 9.28, 9.52], [5.07, 4.3, 2.74], [6.86, 3.34, 8.4], [3.19, 7.38, 4.63], [4.1, 10.82, 0.7], [3.95, 5.56, 8.55], [10.29, 7.13, 1.56], [6.29, 9.04, 10.47]], "Ti": [[7.44, 3.1, 0.44], [1.6, 5.81, 6.67]], "Y": [[3.46, 1.5, 4.18], [1.25, 4.06, 3.18], [9.59, 1.69, 3.67], [9.59, 3.63, 6.51], [7.76, 6.49, 9.19], [10.33, 1.74, 9.45], [4.57, 0.81, 8.15], [0.59, 9.45, 4.47], [3.21, 7.36, 0.91], [2.83, 8.61, 8.02], [6.02, 8.69, 6.31], [6.42, 7.43, 2.52]]}}, "density": {"method": "The volume that VASP's r²SCAN+rVV10 gave after the learned potential's quench.", "known_error": "It was 4% from the measured density (root mean square) in 45 oxide glasses and dense films.", "g_per_cm3": 6.92}, "thermal_conductivity": {"method": "Calculated by the harmonic theory of Allen and Feldman, in r²SCAN+rVV10 without spin, by our plane-wave PAW DFT code. That relaxed the cell's atoms again at its volume, to 0.003 eV/Å, and found its force constants by perturbation theory, at 500 eV and Γ. They were interpolated to 4×4×4 wavevectors, with the long-ranged forces of the Born charges. A mode's diffusivity sums its couplings to the others by the heat flux, and we gave that sum's delta function a Gaussian's standard deviation of 1.1 meV, which is four spacings of the lower half of the modes. The modes have Bose–Einstein statistics, and the structure is frozen at every temperature. Anharmonicity, the long free paths of sound waves, any electrons' heat and a film's interfaces are left out.", "known_error": "It usually reads low, and it failed its check on films. For about 55 bulk oxide glasses at room temperature, it gave a median 0.8 of the measured value, and 0.65 to 1.1 for eight in ten. About a quarter of those were measured as diffusivities, which we multiplied by our own heat capacities. For 19 oxide and nitride films the median was 0.8 too, but that range was 0.5 to 1.6, and it predicted the changes between one laboratory's films no better than assuming none. In–Zn and In–Ga–Zn oxides read 0.45 to 0.75, and no oxide of Hf or Zr could be checked. Other temperatures are nearly unchecked, and the cold values can be much lower still, as Si₃N₄'s was at 100 K.", "at_300_k_w_per_m_k": 0.774, "along_x_y_and_z_at_300_k_w_per_m_k": [0.76, 0.766, 0.797], "by_temperature_w_per_m_k": {"100 K": 0.4, "150 K": 0.542, "200 K": 0.645, "250 K": 0.72, "300 K": 0.774, "400 K": 0.844, "500 K": 0.884, "600 K": 0.908}}, "dielectric_response": {"method": "Perturbation theory in r²SCAN+rVV10 by our DFT code, on a shifted 2×2×2 mesh, with the ions' part from the harmonic modes at Γ. One soft mode can dominate that part in a cell.", "known_error": "These weren't themselves checked against measurements. In 356 oxide cells both constants were a median 2% above those of a method in VASP, whose static constant erred by about 25% against measured oxides. That one was 1.6 to 1.8 times too high for five of nine films with much La or Zr, and only 0.4 to 0.6 of the four highest measured constants, those of Nb₂O₅, SrTa₂O₆, LaLuO₃ and a bismuth borate.", "electronic_dielectric_constant": 4.23, "static_dielectric_constant": 26.3, "mean_born_charges_e": {"O": -2.4, "Ta": 5.71, "Ti": 4.62, "Y": 4.08}}, "run_times": ["r²SCAN+rVV10 relaxation, perturbation theory with a field and Allen–Feldman sums in our DFT code (99 atoms): 440 s on 16 vCPUs (AMD EPYC)."]}